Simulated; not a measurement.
{"formula": "Sc2Zn3Ge", "space_group": "Fmmm", "property": "orbital make-up of the electronic states", "method": {"name": "r²SCAN, with Löwdin's projections of the states", "program": "our DFT code", "known_error": "In our tests on 61 crystals, our DFT code and VASP agreed within 0.05 eV on a centre and 1 point on a share nine times in ten, but another choice of orbitals often changes a share by 10 to 60% of itself, and typically moves a centre by 0.1 eV, or by 0.3 for an early metal's d and 0.7 for a metal's p."}, "notes": ["Our DFT code projects the states on free atoms' orbitals, made orthogonal by Löwdin's method, and our own script averages over energy, so counts and shares are approximate.", "A shell's centre is the mean energy of the middle 80% of its filled states, over all its element's atoms, and its marks are the means around their 10% and 90% points. Its count includes its share of the bonds, so a formally empty shell has one too.", "In our tests against measurement (in arXiv:1505.05245 and arXiv:2007.11150), r²SCAN put the d states of Zn and Cd 1.6 to 3.2 eV too high.", "Energies are from the Fermi level, and states are counted down to −17 eV. A shell may have gaps between its marks, so its centre is a mean and needn't be a level. Weight in a distant band can pull a mark far out, and the centre too.", "Densities of states are of both spins, and are converged to about 5%, except beside narrow peaks and in dips. Those at the Fermi level are averaged over about 0.1 eV, so beside a steep edge they take in its tail.", "The rest of the states lies in shells that aren't named, such as most elements' outer s, or in no orbital, as between the atoms. Most metals' empty p shells aren't projected on, so their neighbours' counts and shares take in part of that weight.", "The d shell of Sc is wide enough to take in part of the neighbours' states, so its weight in the filled states and at the Fermi level can be too high."], "caution": "The crystal's structure or ground state is in some doubt; see the notes after the results.", "values": {"filled_shells": {"Sc 3d": {"electrons_per_atom": 2.2, "centre_eV": -1.86, "lower_mark_eV": -6.0, "upper_mark_eV": -0.2}, "Zn 3d": {"electrons_per_atom": 9.9, "centre_eV": -7.63, "lower_mark_eV": -8.1, "upper_mark_eV": -7.2}, "Ge 4s": {"electrons_per_atom": 1.5, "centre_eV": -9.19, "lower_mark_eV": -10.5, "upper_mark_eV": -4.5}, "Ge 4p": {"electrons_per_atom": 3.8, "centre_eV": -3.17, "lower_mark_eV": -6.6, "upper_mark_eV": -1.2}}, "states_at_the_fermi_level_per_eV_per_atom": 0.46, "mean_states_per_eV_per_atom_in_ranges_from_the_fermi_level": {"−1.5 to 0 eV": 0.46, "−0.3 to 0 eV": 0.51, "0 to 0.3 eV": 0.55, "0 to 1.5 eV": 0.43}, "shares_at_the_fermi_level_percent": {"Sc 3d": 72, "Ge 4p": 4, "Zn 3d": 1, "the rest": 23}, "states_at_the_fermi_level_per_eV_per_atom_of_its_element": {"Sc 3d": 1.0, "Zn 3d": 0.013, "Ge 4s": 0.006, "Ge 4p": 0.11}}, "structure": {"cell": {"a": 6.521, "b": 8.532, "c": 14.752}, "sites": [["Sc", "8f", 0.25, 0.25, 0.25], ["Sc", "8g", 0.2478, 0, 0], ["Zn", "8i", 0, 0, 0.165], ["Zn", "16m", 0, 0.2491, 0.0822], ["Ge", "8i", 0, 0, 0.3337]], "relaxed_in": "r²SCAN", "starting_structure": "a calculated one from the Alexandria database"}, "ground_state": {"method": "r²SCAN", "program": "our DFT code", "energy_above_hull_meV_per_atom": 49, "magnetic_order": "ferromagnetic", "kind_of_order_is_decided_in_this_method": false}, "notes_on_the_results": {"notes": ["Within 1.5 eV of the Fermi level the density of states, per eV and atom and averaged over about 0.1 eV, is highest (0.61) at the lower end of that range. Within 1.5 eV of the Fermi level it is lowest (0.28) at −0.70 eV.", "The remaining notes are on the crystal's structure and ground state.", "The magnetic order is undecided, since the lowest states are too close to rank with confidence. DFT often gives a metal weak moments that the real one lacks, so this one's may not be real."]}, "run_times": {"this_property": ["Our DFT code, r²SCAN single point with density of states (12 atoms, 7×7×7 k-mesh, 14×14×14 k-mesh for the density of states, spin-polarised): 1.7 min on 16 vCPUs (AMD EPYC)."]}}